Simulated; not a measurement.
{"series": "dissociative adsorption, as the site changes (reaction: Zn(C₂H₅)₂(g) → ZnC₂H₅* + C₂H₅*; crystal: InP; face: (110); cover of the other sites: none)", "what_changes": "the site", "about": "These values are gathered from the members' own records, and the series may have further members that aren't given here. A pair of members is compared in the methods that have both. The methods disagree on it if two put it in opposite orders, each by more than any stated margin, and it's otherwise too close to tell if one is within that margin. Signs are counted likewise. A percentage is null where the mean size is within the margin. Agreement between methods doesn't show that they're right.", "quantities": [{"quantity": "the adsorption energy, in eV", "methods_and_checks": ["Plane-wave PAW DFT on slabs in VASP 6.6.1, with no zero-point terms. A learned potential proposed the structures, r²SCAN+rVV10 converged them, and any other method is a single point on those. This sort of step missed our check against measurements. Against 3 measured activation energies of hydrides' and HCl's sticking on Si(001) and Ge(001), with zero-point terms added and the lowest of our mechanisms for each, r²SCAN+rVV10 was off by 0.33 eV on average (98% of their mean size), and too low in each. On the same structures the error was 0.26 eV (77%) in HSE06-D3(BJ), 0.21 eV (62%) in rev-vdW-DF2, 0.19 eV (57%) in RPBE. An apparent activation energy of sticking is only a rough measure of the saddle's energy from the gas. These checks, and any counts of repeated searches, are from calculations in our DFT code, another code. On our DFT code's structures for 81 cases, VASP's barriers and energies differed from that code's by a mean 0.016 eV in r²SCAN+rVV10 (1.4% of their mean size), by 0.009 eV or less in HSE06-D3(BJ) and RPBE (under 1%), and by 0.031 eV in rev-vdW-DF2 (3%). In the 38 quickest of 64 cases that were repeated whole, r²SCAN+rVV10's values differed by a median 0.013 eV (1%). But three of those searches ended with another path or site, and had values up to fourfold, or 1.5 eV, apart. RPBE has no dispersion term, so can put a state that dispersion binds, as it does a large adsorbed molecule, far too high. The methods' agreement is therefore also counted without it."], "members": [{"member": "at two bonded surface atoms (bare In and bare P)", "note": "Its own record lists a doubt.", "r²SCAN+rVV10": -1.05, "HSE06-D3(BJ)": -1.16, "rev-vdW-DF2": -0.8, "RPBE": 0.32}, {"member": "at two top atoms that face each other across a trough (bare In and bare P)", "r²SCAN+rVV10": -1.19, "HSE06-D3(BJ)": -1.26, "rev-vdW-DF2": -0.86, "RPBE": 0.36}], "agreement": {"margin": 0.03, "all methods but RPBE": {"on_each_member's_sign": {"agree": 2, "disagree": 0}, "on_each_pair's_order": {"agree": 1, "disagree": 0}}, "all methods": {"on_each_member's_sign": {"agree": 0, "disagree": 2}, "on_each_pair's_order": {"agree": 0, "disagree": 1}}, "HSE06-D3(BJ) against r²SCAN+rVV10": {"on_each_member's_sign": {"agree": 2, "disagree": 0}, "on_each_pair's_order": {"agree": 1, "disagree": 0}, "mean_difference": -0.09, "mean_absolute_difference_as_percent_of_the_mean_size": 8.0, "mean_absolute_difference_in_changes_between_members_as_percent_of_their_mean_size": 28.6}, "rev-vdW-DF2 against r²SCAN+rVV10": {"on_each_member's_sign": {"agree": 2, "disagree": 0}, "on_each_pair's_order": {"agree": 1, "disagree": 0}, "mean_difference": 0.29, "mean_absolute_difference_as_percent_of_the_mean_size": 25.9, "mean_absolute_difference_in_changes_between_members_as_percent_of_their_mean_size": 57.1}, "RPBE against r²SCAN+rVV10": {"on_each_member's_sign": {"agree": 0, "disagree": 2}, "on_each_pair's_order": {"agree": 0, "disagree": 1}, "mean_difference": 1.46, "mean_absolute_difference_as_percent_of_the_mean_size": 130.4, "mean_absolute_difference_in_changes_between_members_as_percent_of_their_mean_size": 128.6}}}, {"quantity": "the reaction energy, in eV", "methods_and_checks": ["Plane-wave PAW DFT on slabs in VASP 6.6.1, with no zero-point terms. A learned potential proposed the structures, r²SCAN+rVV10 converged them, and any other method is a single point on those. This sort of step missed our check against measurements. Against 3 measured activation energies of hydrides' and HCl's sticking on Si(001) and Ge(001), with zero-point terms added and the lowest of our mechanisms for each, r²SCAN+rVV10 was off by 0.33 eV on average (98% of their mean size), and too low in each. On the same structures the error was 0.26 eV (77%) in HSE06-D3(BJ), 0.21 eV (62%) in rev-vdW-DF2, 0.19 eV (57%) in RPBE. An apparent activation energy of sticking is only a rough measure of the saddle's energy from the gas. These checks, and any counts of repeated searches, are from calculations in our DFT code, another code. On our DFT code's structures for 81 cases, VASP's barriers and energies differed from that code's by a mean 0.016 eV in r²SCAN+rVV10 (1.4% of their mean size), by 0.009 eV or less in HSE06-D3(BJ) and RPBE (under 1%), and by 0.031 eV in rev-vdW-DF2 (3%). In the 38 quickest of 64 cases that were repeated whole, r²SCAN+rVV10's values differed by a median 0.013 eV (1%). But three of those searches ended with another path or site, and had values up to fourfold, or 1.5 eV, apart. RPBE has no dispersion term, so can put a state that dispersion binds, as it does a large adsorbed molecule, far too high. The methods' agreement is therefore also counted without it."], "members": [{"member": "at two bonded surface atoms (bare In and bare P)", "note": "Its own record lists a doubt.", "r²SCAN+rVV10": -1.56, "HSE06-D3(BJ)": -1.72, "rev-vdW-DF2": -1.33, "RPBE": -0.36}, {"member": "at two top atoms that face each other across a trough (bare In and bare P)", "note": "In RPBE another of its products lies lower.", "r²SCAN+rVV10": -1.27, "HSE06-D3(BJ)": -1.41, "rev-vdW-DF2": -1.05, "RPBE": -0.03}], "agreement": {"margin": 0.03, "all methods but RPBE": {"on_each_member's_sign": {"agree": 2, "disagree": 0}, "on_each_pair's_order": {"agree": 1, "disagree": 0}}, "all methods": {"on_each_member's_sign": {"agree": 1, "disagree": 0, "too_close_to_tell": 1}, "on_each_pair's_order": {"agree": 1, "disagree": 0}}, "HSE06-D3(BJ) against r²SCAN+rVV10": {"on_each_member's_sign": {"agree": 2, "disagree": 0}, "on_each_pair's_order": {"agree": 1, "disagree": 0}, "mean_difference": -0.15, "mean_absolute_difference_as_percent_of_the_mean_size": 10.6, "mean_absolute_difference_in_changes_between_members_as_percent_of_their_mean_size": 6.9}, "rev-vdW-DF2 against r²SCAN+rVV10": {"on_each_member's_sign": {"agree": 2, "disagree": 0}, "on_each_pair's_order": {"agree": 1, "disagree": 0}, "mean_difference": 0.225, "mean_absolute_difference_as_percent_of_the_mean_size": 15.9, "mean_absolute_difference_in_changes_between_members_as_percent_of_their_mean_size": 3.4}, "RPBE against r²SCAN+rVV10": {"on_each_member's_sign": {"agree": 1, "disagree": 0, "too_close_to_tell": 1}, "on_each_pair's_order": {"agree": 1, "disagree": 0}, "mean_difference": 1.22, "mean_absolute_difference_as_percent_of_the_mean_size": 86.2, "mean_absolute_difference_in_changes_between_members_as_percent_of_their_mean_size": 13.8}}}]}